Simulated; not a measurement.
{"formula": "Ag2MnInSe4", "space_group": "I-4", "property": "orbital make-up of the electronic states", "method": {"name": "r²SCAN+rVV10, with Löwdin's projections of the states", "program": "our DFT code", "known_error": "In our tests on 61 crystals, our DFT code and VASP agreed within 0.05 eV on a centre and 1 point on a share nine times in ten, but another choice of orbitals often changes a share by 10 to 60% of itself, and typically moves a centre by 0.1 eV, or by 0.3 for an early metal's d and 0.7 for a metal's p."}, "notes": ["Our DFT code projects the states on free atoms' orbitals, made orthogonal by Löwdin's method, and our own script averages over energy, so counts and shares are approximate.", "A shell's centre is the mean energy of the middle 80% of its filled states, over all its element's atoms, and its marks are the means around their 10% and 90% points. Its count includes its share of the bonds, so a formally empty shell has one too.", "Energies are from the Fermi level, and states are counted down to −12 eV, or −17 for In 5s, In 5p and Se 4p. A shell may have gaps between its marks, so its centre is a mean and needn't be a level. Weight in a distant band can pull a mark far out, and the centre too.", "Densities of states are of both spins, and are converged to about 5%, except beside narrow peaks and in dips. Those at the Fermi level are averaged over about 0.1 eV, so beside a steep edge they take in its tail.", "The rest of the states lies in shells that aren't named, such as most elements' outer s, or in no orbital, as between the atoms. Most metals' empty p shells aren't projected on, so their neighbours' counts and shares take in part of that weight.", "These states are calculated without spin–orbit coupling, which would split In 5p and Se 4p.", "The remaining notes are on the crystal's structure and ground state.", "Without a U, r²SCAN+rVV10 can turn an insulating sulfide or selenide with moments into a metal, as r²SCAN did GaV₄S₈ in our tests, though most such metals had no gap in HSE06 either.", "r²SCAN+rVV10 can give a metal moments that are too large, or that the real one lacks, and can choose the wrong order."], "caution": "The crystal's structure or ground state is in some doubt; see the notes after the results.", "values": {"filled_shells": {"Ag 4d": {"electrons_per_atom": 9.8, "centre_eV": -3.5, "lower_mark_eV": -4.5, "upper_mark_eV": -1.5}, "Mn 3d": {"electrons_per_atom": 5.3, "centre_eV": -2.89, "lower_mark_eV": -4.2, "upper_mark_eV": -1.0}, "In 5s": {"electrons_per_atom": 1.0, "centre_eV": -6.39, "lower_mark_eV": -13.3, "upper_mark_eV": -3.2}, "In 5p": {"electrons_per_atom": 1.6, "centre_eV": null, "lower_mark_eV": null, "upper_mark_eV": -1.4}, "Se 4p": {"electrons_per_atom": 4.8, "centre_eV": -2.78, "lower_mark_eV": -4.8, "upper_mark_eV": -0.7}}, "states_at_the_fermi_level_per_eV_per_atom": 0.4, "mean_states_per_eV_per_atom_in_ranges_from_the_fermi_level": {"−1.5 to 0 eV": 0.74, "−0.3 to 0 eV": 0.35, "0 to 0.3 eV": 0.3, "0 to 1.5 eV": 0.084}, "shares_at_the_fermi_level_percent": {"Se 4p": 68, "Ag 4d": 16, "Mn 3d": 12, "In 5p": 1, "the rest": 4}, "states_at_the_fermi_level_per_eV_per_atom_of_its_element": {"Ag 4d": 0.25, "Mn 3d": 0.37, "In 5s": 0.008, "In 5p": 0.034, "Se 4p": 0.54}}, "structure": {"cell": {"a": 6.005, "c": 11.556}, "sites": [["Ag", "2a", 0, 0, 0], ["Ag", "2c", 0, 0.5, 0.25], ["Mn", "2b", 0, 0, 0.5], ["In", "2d", 0, 0.5, 0.75], ["Se", "8g", 0.2385, 0.2404, 0.6201]], "relaxed_in": "r²SCAN+rVV10", "starting_structure": "a calculated one from the Alexandria database"}, "ground_state": {"method": "r²SCAN+rVV10", "program": "our DFT code", "energy_above_hull_meV_per_atom": 57, "magnetic_order": "ferromagnetic"}, "notes_on_the_results": {"notes": ["Part of In 5p lies far down, among the s bands, which pull its lower mark down to −12.9 eV, and can pull its centre too, which comes out at −5.54 eV, so neither is given as a value.", "Within 1.5 eV of the Fermi level the density of states, per eV and atom and averaged over about 0.1 eV, is highest (1.02) at −1.20 eV. Unaveraged, it is under 0.002, as in a gap or a very light band, from about +0.72 to +1.32 eV.", "The remaining notes are on the crystal's structure and ground state.", "The Mn ions lie on a symmetry axis and, by a rough count from the net moment, may have their d level partly filled. Uniform strains that split it led to no clearly lower state, but no run started from a Jahn–Teller distortion that alternates from ion to ion. So r²SCAN+rVV10 could have missed a gap that needs such a distortion, or an order of the orbitals or charges."]}, "run_times": {"this_property": ["Our DFT code, r²SCAN+rVV10 single point with density of states (8 atoms, 7×7×7 k-mesh, 13×13×13 k-mesh for the density of states, spin-polarised): 2.0 min on 16 vCPUs (AMD EPYC)."]}}